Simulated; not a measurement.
{"formula": "C13H10CuN2O6", "space_group": "P-1", "property": "orbital make-up of the electronic states", "method": {"name": "r²SCAN+rVV10, with Löwdin's projections of the states", "program": "our DFT code", "known_error": "In our tests on 61 crystals, our DFT code and VASP agreed within 0.05 eV on a centre and 1 point on a share nine times in ten, but another choice of orbitals often changes a share by 10 to 60% of itself, and typically moves a centre by 0.1 eV, or by 0.3 for an early metal's d and 0.7 for a metal's p."}, "notes": ["Our DFT code projects the states on free atoms' orbitals, made orthogonal by Löwdin's method, and our own script averages over energy, so counts and shares are approximate.", "A shell's centre is the mean energy of the middle 80% of its filled states, over all its element's atoms, and its marks are the means around their 10% and 90% points. Its count includes its share of the bonds, so a formally empty shell has one too.", "Energies are from the valence-band top, and states are counted down to −12 eV. A shell may have gaps between its marks, so its centre is a mean and needn't be a level. Weight in a distant band can pull a mark far out, and the centre too.", "The shares of the highest filled and the lowest empty state are means over any states that are degenerate with them. Those within 0.3 eV can differ, since a flatter band nearby can outweigh that state.", "The rest of the states lies in shells that aren't named, such as most elements' outer s, or in no orbital, as between the atoms. Most metals' empty p shells aren't projected on, so their neighbours' counts and shares take in part of that weight.", "The remaining notes are on the crystal's structure and ground state.", "r²SCAN binds monovalent Cu in oxides too weakly against divalent Cu and the metal, by about 0.1 eV for each Cu atom in our test against measurement. So it makes Cu₂O unstable against CuO and Cu, though the real one is stable.", "Without a U, the gap in r²SCAN+rVV10 of a compound with moments on an open d shell can be several times too narrow.", "r²SCAN+rVV10 can choose the wrong magnetic order, or give one to a crystal that really has none."], "caution": "Some of these results are doubtful; see the notes after them.", "values": {"filled_shells": {"N 2p": {"electrons_per_atom": 3.5, "centre_eV": -5.17, "lower_mark_eV": -9.6, "upper_mark_eV": -2.0}, "H 1s": {"electrons_per_atom": 0.6, "centre_eV": -6.46, "lower_mark_eV": -10.1, "upper_mark_eV": -3.6}, "Cu 3d": {"electrons_per_atom": 9.3, "centre_eV": -2.19, "lower_mark_eV": -4.5, "upper_mark_eV": -0.8}, "C 2p": {"electrons_per_atom": 2.5, "centre_eV": -5.56, "lower_mark_eV": -9.8, "upper_mark_eV": -1.9}, "O 2p": {"electrons_per_atom": 4.7, "centre_eV": -3.98, "lower_mark_eV": -8.2, "upper_mark_eV": -1.2}}, "shares_within_0.3_eV_of_the_valence_band_top_percent": {"O 2p": 35, "Cu 3d": 32, "N 2p": 19, "C 2p": 5, "H 1s": 1, "the rest": 8}, "shares_within_0.3_eV_of_the_conduction_band_bottom_percent": {"Cu 3d": 57, "O 2p": 17, "N 2p": 13, "C 2p": 5, "H 1s": 1, "the rest": 8}, "shares_of_the_highest_filled_state_percent": {"O 2p": 37, "Cu 3d": 31, "N 2p": 18, "C 2p": 5, "H 1s": 1, "the rest": 7}, "shares_of_the_lowest_empty_state_percent": {"Cu 3d": 57, "O 2p": 16, "N 2p": 13, "C 2p": 5, "H 1s": 1, "the rest": 8}, "other_spins_edge_below_the_valence_band_top_eV": 0.38, "other_spins_edge_above_the_conduction_band_bottom_eV": 0.47, "top_and_bottom_have_opposite_spins": true}, "structure": {"cell": {"a": 8.257, "b": 9.179, "c": 9.437, "alpha": 117.89, "beta": 107.68, "gamma": 94.57}, "sites": [["N", "2i", 0.1577, 0.3916, 0.2873], ["N", "2i", 0.2558, 0.1233, 0.1186], ["H", "2i", 0.0047, 0.1189, 0.7607], ["H", "2i", 0.0776, 0.3231, 0.5976], ["H", "2i", 0.1396, 0.7188, 0.1055], ["H", "2i", 0.1437, 0.8856, 0.627], ["H", "2i", 0.1811, 0.5836, 0.5259], ["H", "2i", 0.2345, 0.4766, 0.9204], ["H", "2i", 0.2742, 0.0554, 0.4969], ["H", "2i", 0.3369, 0.7942, 0.8147], ["H", "2i", 0.4069, 0.9594, 0.1338], ["H", "2i", 0.4809, 0.3206, 0.905], ["Cu", "2i", 0.3477, 0.2984, 0.3692], ["C", "2i", 0.0356, 0.427, 0.6817], ["C", "2i", 0.0687, 0.6473, 0.9656], ["C", "2i", 0.0732, 0.3078, 0.1126], ["C", "2i", 0.094, 0.0799, 0.8387], ["C", "2i", 0.1055, 0.5213, 0.3877], ["C", "2i", 0.1234, 0.5126, 0.8608], ["C", "2i", 0.1402, 0.1654, 0.0173], ["C", "2i", 0.1686, 0.9477, 0.7642], ["C", "2i", 0.2785, 0.8987, 0.8681], ["C", "2i", 0.3198, 0.9904, 0.0461], ["C", "2i", 0.4207, 0.8045, 0.4323], ["C", "2i", 0.4612, 0.2632, 0.6733], ["C", "2i", 0.4805, 0.4548, 0.7332], ["O", "2i", 0.2821, 0.179, 0.5572], ["O", "2i", 0.2961, 0.8569, 0.3786], ["O", "2i", 0.4267, 0.4874, 0.6115], ["O", "2i", 0.4626, 0.8007, 0.5715], ["O", "2i", 0.453, 0.436, 0.1106], ["O", "2i", 0.49, 0.7625, 0.1893]], "relaxed_in": "r²SCAN+rVV10", "starting_structure": "a measured one from the Crystallography Open Database"}, "ground_state": {"method": "r²SCAN+rVV10", "program": "our DFT code", "energy_above_hull_meV_per_atom": 223, "magnetic_order": "ferromagnetic", "kind_of_order_is_decided_in_this_method": false}, "notes_on_the_results": {"notes": ["What a shell has below the lowest energy that is counted, as in the 2s bands of N, O and F, is left out, so its count can be short. That limit may run through a band here, so the marks and centres of H 1s may depend on it.", "The remaining notes are on the crystal's structure and ground state.", "Its volume ends 7% smaller than in the measured structure from which it began. The calculation leaves out thermal and zero-point expansion.", "The magnetic order is undecided, since the lowest states are too close to rank with confidence."]}, "run_times": {"this_property": ["Our DFT code, r²SCAN+rVV10 single point with density of states (64 atoms, 4×4×4 k-mesh, 448-point k-mesh for the density of states, spin-polarised): 8.9 min on 16 vCPUs (AMD EPYC)."]}}